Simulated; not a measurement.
{"formula": "Co2Si3", "space_group": "P-4c2", "property": "orbital make-up of the electronic states", "method": {"name": "r²SCAN, with Löwdin's projections of the states", "program": "our DFT code", "known_error": "In our tests on 61 crystals, our DFT code and VASP agreed within 0.05 eV on a centre and 1 point on a share nine times in ten, but another choice of orbitals often changes a share by 10 to 60% of itself, and typically moves a centre by 0.1 eV, or by 0.3 for an early metal's d and 0.7 for a metal's p."}, "notes": ["Our DFT code projects the states on free atoms' orbitals, made orthogonal by Löwdin's method, and our own script averages over energy, so counts and shares are approximate.", "A shell's centre is the mean energy of the middle 80% of its filled states, over all its element's atoms, and its marks are the means around their 10% and 90% points. Its count includes its share of the bonds, so a formally empty shell has one too.", "Energies are from the Fermi level, and states are counted down to −12 eV, or −17 for Si 3p. A shell may have gaps between its marks, so its centre is a mean and needn't be a level. Weight in a distant band can pull a mark far out, and the centre too.", "Densities of states are of both spins, and are converged to about 5%, except beside narrow peaks and in dips. Those at the Fermi level are averaged over about 0.1 eV, so beside a steep edge they take in its tail.", "The rest of the states lies in shells that aren't named, such as most elements' outer s, or in no orbital, as between the atoms. Most metals' empty p shells aren't projected on, so their neighbours' counts and shares take in part of that weight.", "The remaining notes are on the crystal's structure and ground state.", "A real form can lie above another if it is made at high pressure or temperature. DFT can also misrank two forms, as r²SCAN puts rutile above anatase, and hcp Co above bcc.", "r²SCAN puts the magnetic metals Cr, Fe and Co too low in energy beside many of their compounds, so one that has been made can seem unstable, most of all where that element is among its competing phases."], "caution": "The crystal's structure or ground state is in some doubt; see the notes after the results.", "values": {"filled_shells": {"Co 3d": {"electrons_per_atom": 8.0, "centre_eV": -2.85, "lower_mark_eV": -5.1, "upper_mark_eV": -1.2}, "Si 3p": {"electrons_per_atom": 2.7, "centre_eV": -5.28, "lower_mark_eV": -10.5, "upper_mark_eV": -2.0}}, "states_at_the_fermi_level_per_eV_per_atom": 0.5, "mean_states_per_eV_per_atom_in_ranges_from_the_fermi_level": {"−1.5 to 0 eV": 0.38, "−0.3 to 0 eV": 0.49, "0 to 0.3 eV": 0.55, "0 to 1.5 eV": 0.44}, "shares_at_the_fermi_level_percent": {"Co 3d": 63, "Si 3p": 24, "the rest": 12}, "states_at_the_fermi_level_per_eV_per_atom_of_its_element": {"Co 3d": 0.79, "Si 3p": 0.2}}, "structure": {"cell": {"a": 5.35, "c": 8.336}, "sites": [["Co", "2a", 0, 0, 0.25], ["Co", "2d", 0.5, 0.5, 0], ["Co", "4i", 0, 0.5, 0.1304], ["Si", "4e", 0.3276, 0.3276, 0.25], ["Si", "8j", 0.1519, 0.3007, 0.9057]], "relaxed_in": "r²SCAN", "starting_structure": "a calculated one from the Materials Project"}, "ground_state": {"method": "r²SCAN", "program": "our DFT code", "energy_above_hull_meV_per_atom": 264, "magnetic_order": "ferromagnetic"}, "notes_on_the_results": {"notes": ["Within 1.5 eV of the Fermi level the density of states, per eV and atom and averaged over about 0.1 eV, is highest (0.75) at the lower end of that range. Within 1.5 eV of the Fermi level it is lowest (0.18) at −1.05 eV.", "The remaining notes are on the crystal's structure and ground state.", "Another structure of this formula, one from OQMD in space group P-3m1, lies 204 meV per atom below the crystal.", "DFT often gives a metal weak moments that the real one lacks, so this one's may not be real."]}, "run_times": {"this_property": ["Our DFT code, r²SCAN single point with density of states (20 atoms, 245 k-points, 1,152-point k-mesh for the density of states, spin-polarised): 2.4 min on 16 vCPUs (Intel Xeon)."]}}